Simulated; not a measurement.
{"formula": "HfZrO4", "space_group": "P-4m2", "property": "core-level shift in X-ray photoemission", "of": {"line": "Hf 4f", "reference": "hafnium, in space group 194"}, "method": {"name": "r²SCAN without spin–orbit coupling, with a core electron taken out of one atom in a supercell of 48 atoms, and the valence electrons relaxed (ΔSCF). Our own script subtracts the reference crystal's result", "program": "VASP 6.6.1, with our DFT code and pydefect 0.10.1 for a charged supercell's images", "known_error": "In our tests on 16 lines of oxides with a gap, 11 shifts were 0.4 to 1.5 eV above the measured ones, by 1.1 on average, and the others, which were Ti's and those of the narrow-gap Bi₂O₂Se, were up to 0.8 below them."}, "notes": ["The hole leaves the supercell charged. The screening part includes a correction of +0.52 eV for its periodic images, with the electrons' permittivity of 4.5 to 5.1 that our DFT code gives in r²SCAN.", "Counted from the valence band's top, as the known error's measurements of such crystals are too, a shift tells as much of that top as of the atom's charge. Counted from the Fermi level, as most spectra are, the line would lie higher by up to that top's real distance from the conduction band. The top is r²SCAN's, whose error differs between kinds of state, so a small shift between two crystals with unlike tops may be the functional's.", "A positive shift is a higher binding energy than the reference's. The initial-state part is from the level's depth in the ground state, and the screening part is positive where the hole is screened less well than in the reference. Satellites, vibrations and surfaces are left out.", "The level's depth is from the crystal's own cell, and the screening part from two runs of the supercell with the same settings, with the hole and without. There the hole's atom is a species of its own, and the others may have softer PAW files.", "The reference was calculated at its measured structure.", "The remaining notes are on the crystal's structure and ground state.", "The gap in r²SCAN is typically 20 to 30% too narrow, by our tests."], "values": {"binding_energy_from_the_valence_band_top_eV": 14.17, "binding_energy_shift_eV": -0.03, "initial_state_part_eV": -1.91, "screening_part_eV": 1.88, "counted_from": "the valence band's top", "reference_counted_from": "the Fermi level"}, "structure": {"cell": {"a": 3.589, "c": 5.215}, "sites": [["Hf", "1a", 0, 0, 0], ["Zr", "1c", 0.5, 0.5, 0.5], ["O", "2g", 0, 0.5, 0.1951], ["O", "2g", 0, 0.5, 0.6979]], "relaxed_in": "r²SCAN", "starting_structure": "an ordered model of a disordered alloy, made by putting other elements into a structure from the Materials Project or the Crystallography Open Database and relaxing it with the learned potential PET-OMat"}, "ground_state": {"method": "r²SCAN", "program": "our DFT code", "energy_above_hull_meV_per_atom": 38, "magnetic_order": "none"}, "run_times": {"this_property": ["Our DFT code, r²SCAN DFPT permittivity and Born charges with their ground state (6 atoms, 150 k-points, further k-points of its own for the field's response): 7 s on 4 vCPUs (AMD EPYC).", "pydefect, image-charge correction: 2 s on 4 vCPUs (Intel Xeon).", "Its runs, timed or not, include those on its reference."]}}